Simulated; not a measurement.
{"formula": "Al5C3N", "space_group": "P6_3mc", "property": "surface energy and band edges", "of": {"face": "(1 1 -2 0)", "termination": "Al5C3N, with Al5C3N at 1.64 Å beneath it as cut"}, "method": {"name": "r²SCAN on a slab, with HSE06 for the band edges that are marked so", "program": "dft", "known_error": "In our tests on ten faces, ionisation energies were on average 0.4 eV off in HSE06 and 0.8 in r²SCAN, and up to 1.1 and 1.7 too low (MgO), and seven faces' affinities 0.3 and 0.4 eV off on average, and up to 0.9 and 1.2; the surface energy is untested."}, "notes": ["The band edges are the crystal's own, and leave out the face's states in the gap.", "The cut breaks 13.0 Al–C (1.92 to 2.18 Å) and 3.2 Al–N (2.01 Å) bonds per nm², for the two new faces together.", "The slab is bare and stoichiometric. A learned potential (PET-OMat) chose its cut and starting positions, from which r²SCAN relaxed it, with its middle held. A reconstruction may have been missed.", "The remaining notes are on the crystal's structure and ground state.", "A real form can lie above another if it is made at high pressure or temperature. DFT can also misrank two forms, as r²SCAN puts rutile above anatase, and hcp Co above bcc.", "The gap in r²SCAN is typically 20 to 30% too narrow, by our tests."], "caution": "The crystal's structure or ground state is in some doubt; see the notes after the results.", "values": {"surface_energy_J_per_m2": 1.85, "ionisation_energy_eV": 4.38, "electron_affinity_eV": 3.22, "ionisation_energy_hse06_eV": 4.69, "electron_affinity_hse06_eV": 3.07, "gap_at_face_eV": 0.96, "empty_surface_states_below_conduction_bottom_eV": 0.19, "tensile_surface_stress_averaged_over_directions_N_per_m": 0.6, "outer_atoms_move_out_from_slab_middle_A": {"Al": {"least": -0.35, "greatest": 0.1}, "C": {"least": -0.29, "greatest": 0.21}, "N": -0.33}}, "structure": {"cell": {"a": 3.289, "c": 21.682}, "sites": [["Al", "2a", 0, 0, 0], ["Al", "2a", 0, 0, 0.1883], ["Al", "2b", "1/3", "2/3", 0.0846], ["Al", "2b", "1/3", "2/3", 0.3028], ["Al", "2b", "1/3", "2/3", 0.8946], ["C", "2a", 0, 0, 0.0985], ["C", "2a", 0, 0, 0.3455], ["C", "2b", "1/3", "2/3", 0.9817], ["N", "2b", "1/3", "2/3", 0.218]], "relaxed_in": "r²SCAN", "starting_structure": "a measured one from the Crystallography Open Database", "slab": {"atoms": 198, "thickness_A": 18.1, "surface_cell": {"a": 5.7, "b": 21.68, "gamma": 90.0}}}, "ground_state": {"method": "r²SCAN", "program": "dft", "energy_above_hull_meV_per_atom": 54, "magnetic_order": "none"}, "notes_on_the_results": {"notes": ["The remaining notes are on the crystal's structure and ground state.", "Another structure of this formula, one from the Materials Project in space group P6_3/mmc, lies 8 meV per atom below the crystal."]}, "run_times": {"this_property": ["The learned potential PET-OMat, first guess at the structure, which DFT may not use (18 atoms): 12 s on 4 vCPUs (AMD EPYC).", "The learned potential PET-OMat, screening and relaxations of candidate slabs, 6 runs: from 10 s (at most 128 atoms) to 3.5 min (at most 128 atoms, 11 faces) on 16 vCPUs, summing to 12 min.", "r²SCAN single point, 6 runs: from 3 s (18 atoms, 98 k-points) to 66 s (72 atoms, 4 k-points, cell with vacuum) on 4 vCPUs, summing to 2.1 min.", "r²SCAN single point, 10 runs: from 7 s (18 atoms, 867 k-points) to 4.2 min (270 atoms, 3 k-points, cell with vacuum) on 16 vCPUs, summing to 15 min.", "r²SCAN relaxation in a fixed cell, 6 runs (cell with vacuum): from 51 s (72 atoms, 5 k-points, 5 steps) to 29 min (270 atoms, 2 k-points, 5 steps) on 16 vCPUs, summing to 45 min.", "r²SCAN single point with band energies, 3 runs (cell with vacuum): from 4.2 min (108 atoms, 7 k-points, bands at 16 k-points) to 23 min (270 atoms, 3 k-points, bands at 10 k-points) on 16 vCPUs, summing to 36 min.", "r²SCAN single point with band energies, 2 runs (18 atoms, bands at 1 k-point): 3 s (49 k-points) and 5 s (128 k-points) on 4 vCPUs (AMD EPYC).", "HSE06 single point, 3 runs: from 35 s (18 atoms, 128 k-points) to 50 min (126 atoms, 3 k-points, cell with vacuum) on 16 vCPUs (Intel Xeon), summing to 62 min.", "HSE06 single point (180 atoms, 2 k-points, cell with vacuum): 1.8 h on 32 vCPUs (Intel Xeon).", "Together these used 104 vCPU-hours.", "These runs were for 4 cuts of its faces together."]}}